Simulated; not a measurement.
{"formula": "NbN", "space_group": "Fm-3m", "property": "relaxed structure and ground state", "method": {"name": "r²SCAN", "program": "VASP 6.6.1", "in_general": "The crystal is relaxed with density functional theory in VASP, a plane-wave PAW code, using r²SCAN, a meta-GGA functional, with spin. DFT starts from a learned potential's guess (PET-MAD or PET-OMat) where that lies near the starting structure, and from the starting structure too where the guess goes far. A few collinear magnetic orders are tried wherever a moment survives, and the relaxation keeps the starting symmetry unless such an order lowers it. All this is at 0 K, for perfectly ordered crystals, without zero-point energy, spin–orbit coupling, a Hubbard U or long-range dispersion forces. VASP gives the energies, forces and stresses, and our own optimiser moves the atoms and the cell, with the stress corrected for the finite cutoff."}, "values": {"volume_Å3_per_atom": 10.73, "density_g_per_cm3": 8.27, "formation_energy_eV_per_atom": -1.114, "cohesive_energy_eV_per_atom": 6.7, "band_gap_eV": 0.0, "magnetic_order": "none"}, "structure": {"cell": {"a": 4.411}, "sites": [["Nb", "4a", 0, 0, 0], ["N", "4b", 0.5, 0.5, 0.5]], "relaxed_in": "r²SCAN", "starting_structure": "a measured one from the Crystallography Open Database", "before_relaxation": {"space_group": "Fm-3m", "cell": {"a": 4.382}, "sites": [["Nb", "4a", 0, 0, 0], ["N", "4b", 0.5, 0.5, 0.5]]}}, "measured": ["Measured at an unlisted temperature: a = 4.382 Å (Yen et al., Journal of Applied Physics 38, 2268, 1967; COD 1539407). The relaxed volume is 2.0% larger."], "notes_on_the_results": {"notes": ["Relaxed NbN: space group Fm-3m, 2 atoms in the primitive cell, 10.73 Å³ per atom, 8.27 g/cm³", "Neighbours: Nb has 6 N at 2.21 Å and 12 Nb at 3.12 Å [NbN₆ octahedron]. N has 6 Nb at 2.21 Å.", "Formation energy: −1.114 eV per atom, from bcc Nb (space group Im-3m) and N₂ molecules.", "Cohesive energy: 6.70 eV per atom, from free atoms. The elements' own are Nb 6.40, N 4.78. These all leave out spin–orbit coupling, which usually lowers a free atom's energy more than a bound one's, and so would probably lower the crystal's cohesive energy by up to about 0.04 eV per atom.", "Magnetism: no moments. No lower state came from starting with parallel spins.", "Band gap (r²SCAN): none, so it is a metal. The density of states at the Fermi level, averaged over about 0.1 eV, is 0.44 per eV per atom."]}, "run_times": {"this_calculation": ["VASP, r²SCAN single point, 3 runs (2 atoms, light settings): from 16 s (12×12×12 k-mesh) to 36 s (12×12×12 k-mesh, spin-polarised) on 4 vCPUs (AMD EPYC), summing to 73 s.", "The learned potential PET-OMat, finite-difference Hessian to precondition DFT's relaxation, 2 runs (2 atoms): 10 s each on 4 vCPUs (AMD EPYC).", "VASP, r²SCAN relaxation, 2 runs (2 atoms, 2 steps): 40 s (13×13×13 k-mesh) and 71 s (17×17×17 k-mesh) on 4 vCPUs (AMD EPYC).", "VASP, r²SCAN single point with band energies (2 atoms, 2,000 k-points, bands at 177 k-points): 41 s on 4 vCPUs (AMD EPYC).", "Together these used 16 vCPU-minutes."]}}